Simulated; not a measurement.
{"formula": "Mg2CdZnSe4", "space_group": "I-42m", "property": "point defect", "of": {"defect": "Zn vacancy"}, "method": {"name": "DD-RSH-CAM supercell at one k-point, with the atoms held where r²SCAN+rVV10 left them after a search in PBEsol, and corrected for its size", "program": "VASP 6.6.1, with our DFT code for the band gap and the permittivities, and pydefect 0.10.1 for the correction", "known_error": "This sort of defect wasn't checked systematically, but donors' levels deeper than 0.1 eV were 0.4 eV from measured ones on average, and anion vacancies' 0.2 eV."}, "notes": ["Charges from +4 to −2 were calculated, in a supercell of 48 atoms whose images lie 11.0 Å apart. There, at one mean-value k-point, away from Γ, VASP relaxed 41 defect structures with PBEsol, and then, with r²SCAN+rVV10, the best at each charge that the defect held. A relaxation stops, often at its first step in the second functional, once it is predicted to gain under 4 meV more in the first or 8 meV in the second, and that gain is counted. One that runs out of steps may have up to 50 meV left. The size correction (after Kumagai and Oba) uses a static permittivity of 7.9 to 8.1 by axis.", "The remaining notes are on the crystal's structure and ground state.", "The gap in r²SCAN+rVV10 is typically 20 to 30% too narrow, by our tests."], "caution": "Some of these results are doubtful; see the notes after them.", "values": {"host_band_gap_eV": 3.45, "stable_charges": [3, 2, 0, -1, -2], "further_charges_may_be_stable": true, "transition_levels": [{"charges": "+3/+2", "above_valence_band_eV": 0.21, "below_conduction_band_eV": 3.24}, {"charges": "+2/0", "above_valence_band_eV": 1.07, "below_conduction_band_eV": 2.38}, {"charges": "0/-1", "above_valence_band_eV": 1.58, "below_conduction_band_eV": 1.87}, {"charges": "-1/-2", "above_valence_band_eV": 1.61, "below_conduction_band_eV": 1.84}]}, "structure": {"cell": {"a": 5.918, "c": 11.706}, "sites": [["Mg", "4d", 0, 0.5, 0.25], ["Cd", "2a", 0, 0, 0], ["Zn", "2b", 0, 0, 0.5], ["Se", "8i", 0.2359, 0.2359, 0.3755]], "relaxed_in": "r²SCAN+rVV10", "starting_structure": "a calculated one from the Alexandria database"}, "ground_state": {"method": "r²SCAN+rVV10", "program": "our DFT code", "energy_above_hull_meV_per_atom": 20, "magnetic_order": "none"}, "notes_on_the_results": {"notes": ["VASP then ran DD-RSH-CAM on six of the defect's structures and on the perfect cell, with the atoms held. Those are the states that were stable in r²SCAN or might become so, and the hybrid hasn't tested any other charge. The valence-band top is the perfect cell's highest level, moved by r²SCAN's step from its k-point to the true top, and the gap of 3.5 eV is DD-RSH-CAM's by our DFT code. DD-RSH-CAM's share of exact exchange falls from 100% at short range to 19% at long range, which is the inverse of the crystal's electronic permittivity, and is half way between at 0.4 Å.", "As the Fermi level rises through the gap, the defect's charge goes from +3 to +2, then 0, then −1, then −2. (+3/+2) lies 0.21 eV above the valence-band top and 3.24 eV below the conduction-band bottom. (+2/0) lies 1.07 eV above the valence-band top and 2.38 eV below the conduction-band bottom. It takes more than one electron at once, and there the charge +1 lies at most 1.07 eV higher (which is what a free hole adds to the charge of 0), so the size of any negative U isn't known. (0/−1) lies 1.58 eV above the valence-band top and 1.87 eV below the conduction-band bottom. (−1/−2) lies 1.61 eV above the valence-band top and 1.84 eV below the conduction-band bottom.", "Counting from the valence-band top, the study from r²SCAN+rVV10's energies, in HSE06's gap of 2.7 eV, has (+2/−1) unsettled at 0.56 eV; (−1/−2) at 1.55 eV. That puts (−1/−2) 1.16 eV below HSE06's conduction-band bottom. That study's energy at a charge of −1 isn't plain r²SCAN's, whose self-interaction tends to spread a carrier. The trapped hole's energy is taken from its orbital, as calculated in the same structure without that carrier.", "At a charge of −2, its 4 nearest Se (at first 2.45 Å away) move about 0.1 Å inwards. At a charge of −1, with one unpaired electron and 74% of the atoms' spin on one Se, its 4 nearest Se (at first 2.45 Å away) move by up to 0.3 Å outwards and 0.1 Å inwards. At a charge of 0, its 4 nearest Se (at first 2.45 Å away) move by up to 0.5 Å inwards, and two Se have formed a bond of 2.42 Å. At a charge of +2, one Se atom nearby moves 3.1 Å, into the empty site, and then has 3 Se at 2.53 to 2.59 Å. At a charge of +3, with one unpaired electron and 90% of the atoms' spin on four Se, one Se atom nearby moves 2.7 Å, into the empty site, and then has 3 Se at 2.47 to 2.52 Å.", "With self-interaction taken out, the study in r²SCAN traps a hole 1.55 eV from the valence-band top, at a charge of −1. Methods can differ by half an eV or more on such a carrier, even on one structure.", "At a charge of 0 at least one starting structure didn't settle, or rearranged the whole cell, and is left out. At a charge of 0 or above, the vacancy's holes can bond the anions around it in many ways. So further starting structures brought those anions together, or moved one towards the empty site. The most promising new structures, if any, were also relaxed in r²SCAN+rVV10, and count where it finds them clearly lower. A still lower one isn't ruled out. That near the valence-band top, and at so high a charge, (+3/+2) may not lie in the gap at all, given the error of the correction for the cell's size.", "At a charge of +2 and +3 it has in effect become Se on Zn's site beside a vacancy of Se. No barrier to that change was calculated, so a plain vacancy may persist, with other levels. Only the nearest neighbours are listed, so longer bonds may be left out.", "The charge −1 is stable by only 0.02 eV, which is within this method's error, so it may not be stable at all."]}, "run_times": {"this_property": ["Our DFT code, r²SCAN DFPT permittivity and Born charges with their ground state (8 atoms, 75 k-points, further k-points of its own for the field's response): 45 s on 4 vCPUs (AMD EPYC).", "Our DFT code, RPA@r²SCAN dielectric matrix at one q-point with its ground state (8 atoms, 4 k-points, 855 empty bands, 150 eV screening cutoff): 15 s on 16 vCPUs (AMD EPYC).", "Our DFT code, DD-RSH-CAM single point (8 atoms, 75 k-points): 25 s on 16 vCPUs (AMD EPYC 9R45).", "Our DFT code, r²SCAN single point, 2 runs (8 atoms): 6 s (75 k-points) and 11 s (200 k-points) on 4 vCPUs.", "Our DFT code, r²SCAN single point with band energies, 3 runs (8 atoms): from 5 s (75 k-points, bands at 3 k-points) to 17 s (75 k-points, bands at 49 k-points) on 4 vCPUs, summing to 30 s.", "Our DFT code, HSE06 single point (8 atoms, 75 k-points): 55 s on 16 vCPUs (AMD EPYC).", "Our DFT code, r²SCAN DFPT Γ-point phonons, permittivity and Born charges with their ground state (8 atoms, 75 k-points, further k-points of its own for the field's response): 23 s on 16 vCPUs (AMD EPYC).", "pydefect, finite-size charge corrections, 49 runs: 2 to 4 s each on 4 vCPUs (AMD EPYC), summing to 2.0 min.", "Its runs, timed or not, include those on the perfect crystal, and the semilocal search for the defect's structures."]}}